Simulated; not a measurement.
{"formula": "MgCdTe2", "space_group": "I-42d", "property": "point defect", "of": {"defect": "In on Cd's site"}, "method": {"name": "HSE06 supercell at one k-point, with the atoms held where r²SCAN+rVV10 left them after a search in PBEsol, and corrected for its size", "program": "VASP 6.6.1, with our DFT code for the band gap and the permittivities, and pydefect 0.10.1 for the correction", "known_error": "Twenty donors' levels were 0.13 eV from measured ones on average, but the eight deeper than 0.1 eV were 0.3 off and the worst 1.2."}, "notes": ["Charges from +1 to −1 were calculated, in a supercell of 48 atoms whose images lie 12.1 Å apart. There, at one mean-value k-point, away from Γ, VASP relaxed nine defect structures with PBEsol, and then, with r²SCAN+rVV10, the best at each charge that the defect held. A relaxation stops, often at its first step in the second functional, once it is predicted to gain under 4 meV more in the first or 8 meV in the second, and that gain is counted. One that runs out of steps may have up to 50 meV left. The size correction (after Kumagai and Oba) uses a static permittivity of 8.6 to 8.7 by axis.", "The remaining notes are on the crystal's structure and ground state.", "The gap in r²SCAN+rVV10 is typically 20 to 30% too narrow, by our tests.", "With spin–orbit coupling a gap in r²SCAN+rVV10 is usually too narrow, so it needn't be nearer the real one than the gap without."], "caution": "Some of these results are doubtful; see the notes after them.", "structure": {"cell": {"a": 6.471, "c": 12.977}, "sites": [["Mg", "4a", 0, 0, 0], ["Cd", "4b", 0, 0, 0.5], ["Te", "8d", 0.2441, 0.25, 0.125]], "relaxed_in": "r²SCAN+rVV10", "starting_structure": "a calculated one from the Materials Project"}, "values": {"host_band_gap_eV": 2.45, "stable_charges": null, "transition_levels": [{"charges": "+1/0", "above_valence_band_eV": null, "below_conduction_band_eV": null}, {"charges": "0/-1", "above_valence_band_eV": null, "below_conduction_band_eV": null}]}, "ground_state": {"method": "r²SCAN+rVV10", "program": "our DFT code", "energy_above_hull_meV_per_atom": 3, "magnetic_order": "none"}, "notes_on_the_results": {"notes": ["VASP then ran HSE06 on four of the defect's structures and on the perfect cell, with the atoms held. Those are the states that were stable in r²SCAN or might become so, and the hybrid hasn't tested any other charge. The valence-band top is the perfect cell's highest level, moved by r²SCAN's step from its k-point to the true top, and the gap of 2.5 eV is HSE06's by our DFT code. These values leave out spin–orbit coupling, which narrows the ground state's gap by 0.26 eV.", "As the Fermi level rises through the gap, the defect's charge seems to go from +1 to 0, then −1. (+1/0) isn't settled: at a charge of 0, the study in r²SCAN, with self-interaction taken out, traps its electron, and the hybrid binds it less than that study does, and by under 0.6 eV if at all, on a structure from that study. Whatever that state's energy, the charges +1 and −1 cross 2.13 eV above the valence-band top and 0.32 eV below the conduction-band bottom, so the donor level is at least that deep. (0/−1) isn't settled: at a charge of 0, the study in r²SCAN, with self-interaction taken out, traps its electron, and the hybrid binds it less than that study does, and by under 0.6 eV if at all, on a structure from that study. The charge of −1 may not be stable at all, since the state at a charge of 0 may lie lower.", "Counting from the valence-band top, the study from r²SCAN+rVV10's energies, in the same gap, has (+1/0) at 1.74 eV; (0/−1) unsettled at 2.34 eV. That study's energy at a charge of 0 isn't plain r²SCAN's, whose self-interaction tends to spread a carrier. The trapped electron's energy is taken from its orbital, as calculated in the same structure without that carrier. Not all of that study's levels are settled.", "At a charge of +1, it has 4 Te at 2.83 Å, where Cd had 4 Te at 2.83 Å. At a charge of −1, it has 3 Te at 3.02 to 3.06 Å, 2 Mg at 3.17 to 3.23 Å and 1 Cd at 3.33 Å, where Cd had 4 Te at 2.83 Å (of which 1 Te is now 4.41 Å away), and lies 2.0 Å off the site.", "With self-interaction taken out, the study in r²SCAN traps an electron 0.71 eV from the conduction-band bottom, at a charge of 0. Methods can differ by half an eV or more on such a carrier, even on one structure.", "These further numbers aren't settled. A state at a charge of 0 isn't counted, since a carrier is bound less than in r²SCAN with its self-interaction taken out. If it is counted, then by HSE06's own states, at +1, 0 and −1, (+1/0) lies 0.35 eV below the conduction-band bottom, and (0/−1) lies 0.29 eV below the conduction-band bottom.", "At a charge of −1 it has moved so far that it is really an interstitial beside a vacancy. Only the nearest neighbours are listed, so longer bonds may be left out.", "HSE06 often makes so wide a gap too narrow, by a few tenths of an eV or, in the widest, by over 2 eV, so levels may lie further from one edge or both than is given, and one just inside the true gap may be missed."]}, "run_times": {"this_property": ["Our DFT code, r²SCAN single point, 2 runs (8 atoms): 8 s (32 k-points) and 11 s (147 k-points) on 4 vCPUs (AMD EPYC).", "Our DFT code, r²SCAN single point with band energies, 3 runs (8 atoms): from 6 s (32 k-points, bands at 3 k-points) to 11 s (32 k-points, bands at 39 k-points) on 4 vCPUs (AMD EPYC), summing to 27 s.", "Our DFT code, HSE06 single point (8 atoms, 32 k-points): 25 s on 16 vCPUs (AMD EPYC).", "Our DFT code, r²SCAN DFPT Γ-point phonons, permittivity and Born charges with their ground state (8 atoms, 75 k-points, further k-points of its own for the field's response): 50 s on 16 vCPUs (AMD EPYC).", "pydefect, finite-size charge corrections, 15 runs: 2 to 3 s each on 4 vCPUs, summing to 34 s.", "Its runs, timed or not, include those on the perfect crystal, and the semilocal search for the defect's structures."]}}